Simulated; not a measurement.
{"formula": "Ag3VO4", "space_group": "C2/c", "property": "relaxed structure and ground state", "method": {"name": "rev-vdW-DF2", "program": "VASP 6.6.1", "in_general": "The crystal is relaxed with density functional theory in VASP, a plane-wave PAW code, using rev-vdW-DF2, a nonlocal van der Waals functional, with spin. DFT starts from a learned potential's guess (PET-MAD or PET-OMat) where that lies near the starting structure, and from the starting structure too where the guess goes far. A few collinear magnetic orders are tried wherever a moment survives, and the relaxation keeps the starting symmetry unless such an order lowers it. All this is at 0 K, for perfectly ordered crystals, without zero-point energy, spin–orbit coupling or a Hubbard U. VASP gives the energies, forces and stresses, and our own optimiser moves the atoms and the cell, with the stress corrected for the finite cutoff."}, "values": {"volume_Å3_per_atom": 14.53, "density_g_per_cm3": 6.26, "formation_energy_eV_per_atom": -1.196, "band_gap_eV": 0.85, "least_direct_gap_eV": 1.15, "magnetic_order": "none"}, "structure": {"cell": {"a": 10.072, "b": 5.047, "c": 10.133, "beta": 115.45}, "sites": [["Ag", "4a", 0, 0, 0], ["Ag", "8f", 0.2403, 0.4526, 0.0959], ["V", "4e", 0, 0.5503, 0.25], ["O", "8f", 0.0972, 0.3471, 0.3965], ["O", "8f", 0.119, 0.2513, 0.7064]], "relaxed_in": "rev-vdW-DF2", "starting_structure": "a measured one from the Crystallography Open Database", "before_relaxation": {"space_group": "C2/c", "cell": {"a": 10.177, "b": 4.979, "c": 10.215, "beta": 115.69}, "sites": [["Ag", "4a", 0, 0, 0], ["Ag", "8f", 0.2398, 0.4592, 0.0977], ["V", "4e", 0, 0.5362, 0.25], ["O", "8f", 0.0936, 0.3343, 0.3973], ["O", "8f", 0.1185, 0.2639, 0.7107]]}}, "measured": ["Measured at 100 K: a = 10.177 Å, b = 4.979 Å, c = 10.215 Å and β = 115.69° (Cloet et al., Chemistry of Materials, 2012; COD 4001677). The relaxed volume is 0.3% smaller. In the measured cell, the relaxed fractional coordinates put every atom within 0.08 Å of its measured place."], "notes_on_the_results": {"notes": ["Relaxed Ag₃VO₄: space group C2/c, 16 atoms in the primitive cell, 14.53 Å³ per atom, 6.26 g/cm³", "Neighbours: Ag1 has 4 O (2 at 2.29 and 2 at 2.45 Å) and 4 Ag (2 at 3.16 and 2 at 3.17 Å) [AgO₄ square, angles 81 to 99°]. Ag2 has 4 O (2 at 2.15 to 2.16 and 2 at 2.48 to 2.56 Å, the nearest two 179° apart), 3 Ag (1 at 2.89, 1 at 3.16 and 1 at 3.17 Å) and 1 V at 3.14 Å. V has 4 O (2 at 1.72 and 2 at 1.76 Å) [VO₄ tetrahedron]. O1 has 1 V at 1.72 Å and 3 Ag (1 at 2.16, 1 at 2.45 and 1 at 2.56 Å). O2 has 1 V at 1.76 Å and 3 Ag (1 at 2.15, 1 at 2.29 and 1 at 2.48 Å).", "Formation energy: −1.196 eV per atom, from fcc Ag (space group Fm-3m), bcc V (space group Im-3m) and O₂ molecules.", "Magnetism: no moments. No lower state came from starting with parallel or opposed spins.", "Band gap (rev-vdW-DF2): 0.85 eV, indirect, from a point near k = (0, 0.56, 0) to a point near k = (0, 0.15, 0). The least direct gap is 1.15 eV, at a point near k = (0, 0.33, 0). Here k is in the reciprocal axes of the conventional cell."]}, "run_times": {"this_calculation": ["VASP, rev-vdW-DF2 single point, 6 runs (16 atoms): from 84 s (50 k-points, light settings) to 3.3 min (120 k-points) on 32 vCPUs (AMD EPYC), summing to 13 min.", "The learned potential PET-OMat, finite-difference Hessian to precondition DFT's relaxation, 2 runs (16 atoms): 10 to 11 s each on 4 vCPUs (AMD EPYC).", "VASP, rev-vdW-DF2 relaxation, 2 runs (16 atoms): 3.0 min (50 k-points, 3 steps) and 5.5 min (25 k-points, 5 steps) on 32 vCPUs (AMD EPYC).", "VASP, rev-vdW-DF2 single point with band energies (16 atoms, 108 k-points, bands at 200 k-points): 6.7 min on 32 vCPUs (AMD EPYC).", "Together these used 15 vCPU-hours."]}}